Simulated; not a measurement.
{"formula": "LiHoGe", "space_group": "P-62m", "property": "phonon spectrum", "method": {"name": "harmonic phonons by finite displacements in r²SCAN", "program": "Our DFT code for the forces and phonopy 4.13 for the interpolation, with our own scripts for the force constants and sums", "known_error": "In our tests on crystals that r²SCAN makes metals without moments, the entropy at 298 K was typically 2% from the measured one and at worst 13% too low (13 crystals), the highest optical frequency at Γ, without any longitudinal shift, typically 4% and at worst 14% (14), and the zone's boundary wasn't tested."}, "notes": ["The force constants are from frozen waves at 6 distinct wavevectors, on a superlattice that is at least 14 Å across.", "The electrons are smeared by 0.15 eV, which weakens any anomaly that comes from the Fermi surface.", "The sums over the modes are given whether or not the crystal survives to each temperature, and leave out anharmonicity, thermal expansion and the electrons' part.", "The sums also lack the part of the 4f electrons that are held in the core.", "The k-points can move a metal's low modes far: in our tests a denser mesh raised one by half in one metal, and made a large imaginary one real in another.", "An instability that the Fermi surface causes between the calculated wavevectors could be missed, as could a weak one to a uniform strain.", "The Debye temperature is that of a Debye spectrum with the same mean frequency, and can lie far from the usual one, which rests on the sound waves.", "The dispersion's lines are in the reciprocal axes of the conventional cell, and run from Γ up to the wave that doubles the primitive cell. A point with * is interpolated, which is least sure for the lowest branches, and can make a real mode imaginary.", "Our tests of these vibrations against measurement had no crystal with a partly filled 4f shell in the core.", "The remaining notes are on the crystal's structure and ground state.", "Ho is calculated as trivalent, with its 4f electrons held in the core, so their moment and levels are left out. Its PAW file is pslibrary's, regenerated with an added f projector that was set by agreement with VASP."], "caution": "Some of these results are doubtful; see the notes after them.", "structure": {"cell": {"a": 7.019, "c": 4.212}, "sites": [["Li", "3f", 0.233, 0, 0], ["Ho", "3g", 0.5768, 0, 0.5], ["Ge", "1b", 0, 0, 0.5], ["Ge", "2c", "1/3", "2/3", 0]], "relaxed_in": "r²SCAN", "starting_structure": "a calculated one from the Materials Project"}, "values": {"has_imaginary_modes": false, "highest_frequency_cm-1": 415, "optical_frequencies_at_gamma_cm-1": [77, 90, 90, 103, 103, 126, 131, 131, 144, 151, 151, 164, 164, 164, 164, 318, 329, 329, 371, 371, 378, 378, 396, 399], "frequencies_at_zone_boundary_cm-1": {"M": [41, 68, 71, 74, 84, 90, 92, 101, 122, 126, 135, 138, 147, 164, 164, 166, 168, 171, 320, 326, 330, 373, 376, 379, 379, 396, 405], "L": [57, 83, 84, 87, 93, 94, 100, 106, 109, 136, 137, 144, 146, 147, 158, 160, 189, 192, 321, 327, 337, 364, 368, 383, 385, 396, 415], "A": [78, 82, 82, 84, 84, 102, 102, 117, 128, 128, 128, 138, 138, 154, 159, 159, 185, 194, 321, 329, 329, 368, 368, 386, 386, 394, 411]}, "dispersion_cm-1": {"(ζ, 0, 0)": {"ζ = 0": [0, 0, 0, 77, 90, 90, 103, 103, 126, 131, 131, 144, 151, 151, 164, 164, 164, 164, 318, 329, 329, 371, 371, 378, 378, 396, 399], "ζ = 1/4*": [33, 41, 54, 70, 86, 90, 95, 107, 124, 133, 137, 138, 148, 153, 164, 165, 167, 169, 319, 328, 330, 372, 373, 379, 379, 396, 402], "ζ = 1/2": [41, 68, 71, 74, 84, 90, 92, 101, 122, 126, 135, 138, 147, 164, 164, 166, 168, 171, 320, 326, 330, 373, 376, 379, 379, 396, 405]}, "(ζ, ζ, 0)": {"ζ = 0": [0, 0, 0, 77, 90, 90, 103, 103, 126, 131, 131, 144, 151, 151, 164, 164, 164, 164, 318, 329, 329, 371, 371, 378, 378, 396, 399], "ζ = 1/3*": [56, 56, 75, 75, 76, 86, 106, 114, 114, 121, 135, 135, 146, 165, 165, 169, 169, 169, 320, 328, 328, 375, 375, 379, 379, 396, 406], "ζ = 1/2": [41, 68, 71, 74, 84, 90, 92, 101, 122, 126, 135, 138, 147, 164, 164, 166, 168, 171, 320, 326, 330, 373, 376, 379, 379, 396, 405]}, "(0, 0, ζ)": {"ζ = 0": [0, 0, 0, 77, 90, 90, 103, 103, 126, 131, 131, 144, 151, 151, 164, 164, 164, 164, 318, 329, 329, 371, 371, 378, 378, 396, 399], "ζ = 1/4": [58, 58, 75, 89, 89, 89, 103, 103, 128, 128, 130, 144, 147, 147, 161, 161, 177, 199, 320, 329, 329, 369, 369, 384, 384, 393, 409], "ζ = 1/2": [78, 82, 82, 84, 84, 102, 102, 117, 128, 128, 128, 138, 138, 154, 159, 159, 185, 194, 321, 329, 329, 368, 368, 386, 386, 394, 411]}}, "density_of_states": {"bin_width_cm-1": 25, "percent_of_modes": [0, 2, 7, 16, 8, 16, 13, 5, 0, 0, 0, 0, 4, 7, 7, 11, 4]}, "mean_frequency_cm-1": 202, "mean_frequency_by_element_cm-1": {"Li": 361, "Ho": 97, "Ge": 149}, "debye_temperature_of_the_mean_frequency_K": 388, "widest_gap_cm-1": 115, "branch_groups": [{"branches": 18, "range_cm-1": [0, 203], "kinetic_energy_percent": {"Ho": 50, "Ge": 49}}, {"branches": 3, "range_cm-1": [318, 337], "kinetic_energy_percent": {"Li": 98}}, {"branches": 4, "range_cm-1": [364, 386], "kinetic_energy_percent": {"Li": 99}}, {"branches": 2, "range_cm-1": [393, 415], "kinetic_energy_percent": {"Li": 98}}], "zero_point_energy_meV_per_atom": 37.6, "vibrational_free_energy_meV_per_atom": {"50 K": 37, "100 K": 33, "200 K": 16, "298 K": -12, "600 K": -140, "1000 K": -367}, "vibrational_entropy_J_per_K_mol_atoms": {"50 K": 3.5, "100 K": 10.9, "200 K": 22.9, "298 K": 31.5, "600 K": 48.0, "1000 K": 60.6}, "isochoric_heat_capacity_J_per_K_mol_atoms": {"50 K": 7.1, "100 K": 14.1, "200 K": 20.4, "298 K": 22.6, "600 K": 24.3, "1000 K": 24.7}, "isochoric_specific_heat_at_298_K_J_per_g_K": 0.277, "mean_on_site_force_constant_N_per_m": {"Li": 54, "Ho": 104, "Ge": 102}, "rms_displacement_along_one_axis_at_298_K_Å": {"Li": 0.11, "Ho": 0.082, "Ge": 0.081}, "rms_displacement_along_one_axis_at_0_K_Å": {"Li": 0.084, "Ho": 0.034, "Ge": 0.041}, "rms_displacement_by_axis_at_298_K_Å": {"Li": {"c": 0.105, "perpendicular to c": 0.112}, "Ho": {"c": 0.079, "perpendicular to c": 0.083}, "Ge": {"c": 0.074, "perpendicular to c": 0.085}}}, "ground_state": {"method": "r²SCAN", "program": "our DFT code", "energy_above_hull_meV_per_atom": 0, "magnetic_order_without_4f_moments": "none"}, "notes_on_the_results": {"notes": ["The zone's boundary is listed only where a wave doubles the cell. The softest mode there has 80% of its kinetic energy on Ho and 19% on Ge, and moves the atoms mostly perpendicular to c. Ho moves furthest.", "It's calculated as a metal, without LO–TO splitting, so if the real crystal has a gap, the top of each band of modes may be too low.", "The remaining notes are on the crystal's structure and ground state.", "Learned potentials relaxed some other structures of this formula and put them higher, and DFT didn't calculate them, so one may still be lower.", "The ground state's bands, in r²SCAN, touch or overlap only slightly, and that functional can close a real gap."]}, "run_times": {"this_property": ["Our DFT code, r²SCAN single point (9 atoms, 576 k-points): 26 s on 4 vCPUs (AMD EPYC).", "Our DFT code, r²SCAN single point, 39 runs: from 15 s (9 atoms, 576 k-points) to 3.1 min (36 atoms, 144 k-points) on 16 vCPUs, summing to 45 min.", "phonopy, phonon spectrum and thermal properties from given force constants (9 atoms): 2 s on 4 vCPUs (AMD EPYC).", "phonopy, phonon density of states from given force constants (9 atoms): 2 s on 4 vCPUs (AMD EPYC).", "phonopy, phonon dispersion from given force constants (9 atoms): 2 s on 4 vCPUs (AMD EPYC).", "Together these used 12 vCPU-hours."]}}